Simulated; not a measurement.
{"formula": "Be2Ge2As3P", "space_group": "C2", "property": "point defect", "of": {"defect": "Be on Ge's site"}, "method": {"name": "HSE06 supercell at one k-point, with the atoms held where r²SCAN left them after a search in PBEsol, and corrected for its size", "program": "VASP 6.6.1, with our DFT code for the band gap and the permittivities, and pydefect 0.10.1 for the correction", "known_error": "This sort of defect wasn't checked systematically, but donors' levels deeper than 0.1 eV were 0.3 eV from measured ones on average, and anion vacancies' 0.5 eV."}, "notes": ["Charges from 0 to −2 were calculated, in a supercell of 48 atoms whose images lie 10.0 Å apart. There, at one mean-value k-point, away from Γ, VASP relaxed six defect structures with PBEsol, and then, with r²SCAN, the best at each charge that the defect held. A relaxation stops, often at its first step in the second functional, once it is predicted to gain under 4 meV more in the first or 8 meV in the second, and that gain is counted. One that runs out of steps may have up to 50 meV left. The size correction (after Kumagai and Oba) uses a static permittivity of 11.7 to 12.0 by axis.", "Only the nearest neighbours are listed, so longer bonds may be left out."], "caution": "Some of these results are doubtful; see the notes after them.", "values": {"host_band_gap_eV": 1.33, "stable_charges": [0, -1, -2], "further_charges_may_be_stable": true, "transition_levels": [{"charges": "0/-1", "above_valence_band_eV": null, "below_conduction_band_eV": null}, {"charges": "-1/-2", "above_valence_band_eV": null, "below_conduction_band_eV": null}]}, "structure": {"cell": {"a": 11.984, "b": 5.35, "c": 5.342, "beta": 116.46}, "sites": [["Be", "4c", 0.1216, 0, 0.8631], ["Ge", "4c", 0.1235, 0.4864, 0.379], ["As", "2a", 0, 0.7696, 0], ["As", "4c", 0.2501, 0.2428, 0.2199], ["P", "2b", 0, 0.2189, 0.5]], "relaxed_in": "r²SCAN", "starting_structure": "a calculated one from the Open Quantum Materials Database"}, "ground_state": {"method": "r²SCAN", "program": "our DFT code", "energy_above_hull_meV_per_atom": 3, "magnetic_order": "none"}, "notes_on_the_results": {"notes": ["VASP then ran HSE06 on two of the defect's structures and on the perfect cell, with the atoms held. Those are the states that were stable in r²SCAN or might become so, and the hybrid hasn't tested any other charge. The valence-band top is the perfect cell's highest level, moved by r²SCAN's step from its k-point to the true top, and the gap of 1.3 eV is HSE06's by our DFT code.", "A carrier is widely spread in the hybrid. In so small a cell its exchange with itself and the size correction then make its level too deep, so that isn't settled. In our tests such acceptors came out 0.15 to 0.35 eV deeper than measured.", "As the Fermi level rises through the gap, the defect's charge goes from 0 to −1, then −2. (0/−1) isn't settled: at a charge of 0, a further hole may well be held like the one before it, but this method can't show by how much. (−1/−2) isn't settled, and came out 0.46 eV above the valence-band top and 0.86 eV below the conduction-band bottom. It isn't known whether the defect can turn positive.", "Counting from the valence-band top, the study from r²SCAN's energies, in the same gap, has (0/−1) shallow, about 0.035 eV from the valence-band top by a hydrogen-like model; (−1/−2) shallow, about 0.14 eV from the valence-band top by a hydrogen-like model.", "At a charge of −2, it has 1 P at 2.18 Å and 3 As at 2.27 Å, where Ge had 1 P at 2.35 Å and 3 As at 2.43 Å. At a charge of −1, with one unpaired electron, it has 1 P at 2.14 Å and 3 As at 2.22 to 2.28 Å, where Ge had 1 P at 2.35 Å and 3 As at 2.43 Å.", "At a charge of −1 a carrier has a wide orbital, which in so small a cell gains up to 0.14 eV too much by exchange with itself, so it may be bound that much less.", "The remaining notes are on the crystal's structure and ground state.", "At its size, the gap in r²SCAN is typically 20 to 40% too narrow, by our tests, and can be under half the real one."]}, "run_times": {"this_property": ["Our DFT code, r²SCAN single point (8 atoms, 60 k-points): 11 s on 4 vCPUs (AMD EPYC).", "Our DFT code, HSE06 single point with band energies (8 atoms, 5×5×5 k-mesh, bands at 3 k-points): 99 s on 16 vCPUs (AMD EPYC).", "Our DFT code, r²SCAN single point with band energies (8 atoms, 135 k-points, bands at 4 k-points): 16 s on 4 vCPUs (AMD EPYC).", "Our DFT code, r²SCAN DFPT Γ-point phonons, permittivity and Born charges with their ground state (8 atoms, 128 k-points, 432-point k-mesh for the density and further k-points of its own for the field's response): 1.8 min on 16 vCPUs (AMD EPYC).", "pydefect, finite-size charge corrections, 6 runs: 2 to 3 s each on 4 vCPUs (AMD EPYC), summing to 14 s.", "Its runs, timed or not, include those on the perfect crystal, and the semilocal search for the defect's structures."]}}